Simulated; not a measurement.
{"molecule": "SiH2FBr", "what": "The cross section and rate for the ionisation of bromofluorosilane by electrons, with its polarisability, in the gas", "formula": "H2BrFSi", "about": "Each species is calculated as one molecule in vacuum, in its lowest form found. Molecules are chosen to fill series, and some have never been made.", "series": ["The ions of SiFBrX2, in the gas", "The ions of SiH2BrX, in the gas", "The ions of SiH2FX, in the gas", "The ions of SiHₙFBr, in the gas"], "method": {"structure": "The lowest form found of the neutral, a singlet, from starts that the learned potential OrbMol-v2 proposed. It was relaxed in ωB97X-D3(BJ), in PySCF.", "cross_section": "The binary-encounter-Bethe (BEB) model of Kim and Rudd (Phys. Rev. A 50, 3954), a formula with no fitted constant, on the binding and kinetic energies of Hartree–Fock orbitals from PySCF 2.15.1. Those are in def2-TZVP. The level with the largest share (94%) of the orbital that ωB97X-D3(BJ)'s ion lacks is moved to ωB97M-V's vertical ionisation energy, as is any that lies above that, and the others keep Hartree–Fock's energies, which are often too deep. The rates depend strongly on those levels, so they're rougher than the peak. It's the total over all the ions that a collision gives, but leaves out excitation followed by autoionisation. Orbitals of like energies are listed together. Atoms beyond Ne have that basis uncontracted, and SBKJC core potentials, after Huo and Kim (Chem. Phys. Lett. 319, 576). Ionisation from those cores is left out.", "on_G₀W₀'s_levels": "The same sum, on ωB97X-D3(BJ)'s orbitals in that basis, with their binding energies from PySCF's G₀W₀ (density-fitted, by analytic continuation), and with no level moved. Each estimates a band of the photoelectron spectrum, without spin–orbit coupling, though beyond about 20 eV a real band often breaks up into satellites. Levels that DFT puts deeper than 40 eV only keep DFT's energies, and are marked so. A level's make-up is Löwdin's, in the free atoms' orbitals.", "dipole_and_polarisability": "ωB97M-V without its VV10 term, in PySCF, with all electrons in x2c-TZVPPall and diffuse functions. The polarisability is the electronic part alone, from the dipole in small static fields."}, "checks_against_measurements": ["On 13 measured peak cross sections of main-group molecules (etchants, CO2 and halides of Si, Ga, Ge and Sn), BEB on Hartree–Fock's levels is off by a mean of 1.54 Å² (20.6%), and it misses the limits that were set beforehand (20% in values, 50% in their differences, and 85% of those with the right sign). Its mean signed error is -9.8%, and its largest is 3.71 Å². Its differences between related molecules are 38% off, and 10 of the 11 that are clearly not zero have the right sign. On those 13, BEB on G₀W₀'s levels is off by 22.7%, and misses the limits too. On 7 more (alcohols, oxides of nitrogen and C2H2), which are too few to judge, the two are off by 12.5% and 20.6%, or 16.1% and 19.5% with a rough value for SiMe4.", "The rates, and the cross sections away from the peak, aren't checked.", "On 240 measured photoelectron bands up to 20 eV, of 50 small closed-shell molecules with no metal (matched in order), G₀W₀ is off by a mean of 0.24 eV (1.6%) and at most 1.0 eV, which passes the limit of 3% that was set beforehand. On 58 measured first bands of closed shells, many with heavy atoms, G₀W₀ is off by a mean of 0.15 eV (1.3%) and at most 0.5 eV, which passes the limit of 3% that was set beforehand. Radicals' aren't checked.", "On 16 measured polarisabilities (of hydrides, halides, three metallocenes and OsO4), ωB97M-V is off by a mean of 0.31 Å³ (3.6%), which passes the limit of 6% that was set beforehand, as do its trends. Its mean signed error is -2.2%, and its largest is 0.93 Å³. Its differences between related molecules are 11% off, and 23 of the 23 that are clearly not zero have the right sign."], "vertical_ionisation_energy_eV": {"ωB97M-V": 11.15, "PBE0-D3(BJ)": 11.04, "r²SCAN-D4": 10.95, "B2GP-PLYP-D3(BJ)": 11.21, "CCSD(T)": 11.29}, "Hartree–Fock_orbitals_[binding_eV,kinetic_eV,electrons]": [[11.7, 18.4, 2, "moved to the ionisation energy"], [11.9, 18.6, 2], [13.6, 21.9, 2], [14.3, 21.4, 2], [17.6, 37.7, 2], [18.6, 75.5, 4], [21.3, 54.4, 2], [28.7, 13.0, 2], [43.6, 102.4, 2], [715.7, 1013.4, 2]], "BEB_cross_section_Å²": {"12 eV": 0.12, "15 eV": 1.02, "20 eV": 2.8, "30 eV": 5.43, "50 eV": 7.51, "70 eV": 7.92, "100 eV": 7.68, "200 eV": 6.07, "500 eV": 3.57, "1000 eV": 2.16}, "its_peak": {"eV": 73, "Å²": 7.93}, "BEB_rate_coefficient_for_Maxwellian_electrons_m³_per_s": {"kT = 2 eV": {"value": 1.4e-16, "with_the_methods'_highest_and_lowest_ionisation_energies": [1.3e-16, 1.5e-16]}, "kT = 3 eV": {"value": 1.3e-15, "with_the_methods'_highest_and_lowest_ionisation_energies": [1.3e-15, 1.4e-15]}, "kT = 5 eV": {"value": 9.7e-15, "with_the_methods'_highest_and_lowest_ionisation_energies": [9.5e-15, 1e-14]}, "kT = 10 eV": {"value": 5.4e-14, "with_the_methods'_highest_and_lowest_ionisation_energies": [5.3e-14, 5.4e-14]}}, "on_G₀W₀'s_levels": {"G₀W₀_levels_[binding_eV,kinetic_eV,electrons,make-up]": [[11.3, 18.9, 2, "83% Br 4p"], [11.6, 19.5, 2, "94% Br 4p"], [13.1, 27.4, 2, "56% Br 4p"], [13.6, 29.6, 2, "42% H 1s, 23% Si 3p"], [16.5, 66.2, 4, "74% F 2p"], [16.6, 57.7, 2, "61% F 2p"], [19.4, 40.8, 2, "39% F 2p, 27% Si 3s"], [24.7, 13.2, 2, "83% Br 4s"], [37.7, 102.5, 2, "86% F 2s"], [674.0, 1012.9, 2, "100% F 1s", "DFT's"]], "BEB_cross_section_Å²": {"12 eV": 0.137, "15 eV": 1.12, "20 eV": 3.05, "30 eV": 5.87, "50 eV": 8.08, "70 eV": 8.53, "100 eV": 8.27, "200 eV": 6.54, "500 eV": 3.84, "1000 eV": 2.33}, "its_peak": {"eV": 72, "Å²": 8.53}, "BEB_rate_coefficient_for_Maxwellian_electrons_m³_per_s": {"kT = 2 eV": 1.5e-16, "kT = 3 eV": 1.4e-15, "kT = 5 eV": 1.1e-14, "kT = 10 eV": 5.8e-14}, "agreement": "Its first level, at 11.32 eV, is 1% above ωB97M-V's vertical ionisation energy without its spin–orbit shift. Its peak is 8% above that on Hartree–Fock's levels, and its rate at kT = 3 eV is 8% above theirs."}, "in_ωB97M-V": {"dipole_moment_D": 1.32, "mean_polarisability_Å³": 7.03}, "atoms_in_ωB97X-D3(BJ)_Å": "Si 0.000 0.000 0.000; H 0.377 -1.421 0.081; H 0.043 0.539 -1.369; F 1.010 0.842 0.904; Br -2.032 0.243 0.797", "run_times": ["ωB97X-D3(BJ) relaxations of a neutral species, with its vibrations, and its single points in four functionals and with spin–orbit coupling, and its ions at that structure, its Hartree–Fock orbitals and its dipole in small fields, in PySCF (5 atoms): 143 s on 4 vCPUs (Intel Xeon).", "ωB97X-D3(BJ) single points of a neutral and its cation, with the neutral's Hartree–Fock orbitals and G0W0 levels, in PySCF (5 atoms): 44 s on 4 vCPUs (Intel Xeon)."]}